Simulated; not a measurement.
{"formula": "KNbBr6", "space_group": "F-43m", "property": "spin–orbit splittings at the band edges", "method": {"name": "r²SCAN with spin–orbit coupling", "program": "dft", "known_error": "In our tests on 11 semiconductors with no atom heavier than tellurium, r²SCAN's split-off energies were typically 5% under the measured ones (in Carrier and Wei, arXiv:cond-mat/0403409), while its gaps are usually too narrow, and its spin splittings have had only one test against measurement (Sakano et al., arXiv:1205.3005)."}, "notes": ["The bands, and so the gap, were made self-consistent with spin–orbit coupling, with no atom moved.", "The remaining notes are on the crystal's structure and ground state.", "The gap of a halide in r²SCAN+rVV10 is typically 25 to 35% too narrow, by our tests."], "caution": "The crystal's structure or ground state is in some doubt; see the notes after the results.", "structure": {"cell": {"a": 10.338}, "sites": [["K", "4a", 0, 0, 0], ["Nb", "4c", 0.25, 0.25, 0.25], ["Br", "24g", 0.0058, 0.25, 0.25]], "relaxed_in": "r²SCAN+rVV10", "starting_structure": "a calculated one, made by putting other elements into a structure from the Materials Project or the Crystallography Open Database and relaxing it with the learned potential PET-OMat"}, "values": {"r²SCAN_gap_without_the_coupling_eV": 1.51, "r²SCAN_gap_with_the_coupling_eV": 1.4, "valence_top_at": "Γ", "conduction_bottom_at": "Γ", "valence_split_off_energy_eV": 0.27, "valence_spin_splitting_meV": 0, "conduction_spin_splitting_meV": 0}, "ground_state": {"method": "r²SCAN+rVV10", "program": "dft", "energy_above_hull_meV_per_atom": 28, "magnetic_order": "none"}, "notes_on_the_results": {"notes": ["Without the coupling, the valence edge at Γ has three levels within 1.0 meV. With it, the second pair of levels there lies under 1 meV lower than the first, and the third 269 meV lower. That fits one threefold level which the crystal field has split, with a split-off energy of 269 meV, though the levels' orbitals weren't examined.", "Without the coupling, the conduction edge isn't a threefold level that lies clear of the other bands, so it gets no split-off energy.", "Spins at the valence edge: the band's two branches lie within 1 meV of each other. At Γ the level is fourfold, or nearly, so no one linear coefficient describes it.", "Spins at the conduction edge: the band's two branches lie within 1 meV of each other. At Γ the level is fourfold, or nearly, so no one linear coefficient describes it.", "The remaining notes are on the crystal's structure and ground state.", "The crystal's relaxation began in space group R3m with 8 atoms in the primitive cell, and ended within 0.03 Å of the higher symmetry of space group F-43m.", "The crystal lies 28 meV per atom above another structure of this formula, one built by analogy with a form of TlNbBr₆, in space group C2/c."]}, "run_times": {"this_property": ["r²SCAN single point, 2 runs (8 atoms): 7 s (50 k-points) and 9 s (5×5×5 k-mesh) on 4 vCPUs (AMD EPYC).", "r²SCAN single point with band energies, 2 runs (8 atoms, 50 k-points): 8 s (bands at 9 k-points) and 10 s (bands at 33 k-points) on 4 vCPUs (AMD EPYC).", "r²SCAN+SOC single point with band energies (8 atoms, 50 k-points, with a search for the band edges over many further k-points): 20 s on 16 vCPUs (AMD EPYC).", "Together these used 7.6 vCPU-minutes."]}}